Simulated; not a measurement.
{"formula": "CoC2O4·2H2O", "space_group": "C2/c", "property": "effective masses", "method": {"name": "r²SCAN+U+rVV10 without spin–orbit coupling or phonons, as the bare bands' conductivity masses, averaged over each edge's carriers at 300 K", "program": "The DFT code and BoltzTraP2 26.3.1"}, "notes": ["A carrier's mass is the harmonic mean over directions.", "The distance to the next band is the least at one k-point, among the states within 0.1 eV of the edge.", "The masses are averaged over magnetic domains.", "The moments are held in their order, which a real crystal may have lost at 300 K. Another order, even of nearly the same energy, can halve or double a heavy mass.", "Values are capped at 50 mₑ. A heavier mass is only rough, and the interpolation's noise can make it far too light.", "These masses can depend strongly on the U, and with the same U two codes differed by a quarter in one of our tests. Real carriers in such a crystal may hop as small polarons, which are left out.", "The remaining notes are on the crystal's structure and ground state.", "In our tests on oxides, the gap in r²SCAN with a U missed measured ones by 0.5 eV on average, and was about as often too wide as too narrow.", "r²SCAN+U+rVV10 can choose the wrong magnetic order, or give one to a crystal that really has none."], "caution": "Some of these results are doubtful; see the notes after them.", "structure": {"cell": {"a": 11.061, "b": 5.441, "c": 9.382, "beta": 124.47}, "sites": [["Co", "4e", 0, 0.0605, 0.25], ["H", "8f", 0.1681, 0.1531, 0.1434], ["H", "8f", 0.2307, 0.3784, 0.6522], ["C", "8f", 0.0511, 0.4382, 0.8505], ["O", "8f", 0.0885, 0.3565, 0.4247], ["O", "8f", 0.0888, 0.2327, 0.9235], ["O", "8f", 0.1837, 0.0559, 0.2403]], "relaxed_in": "r²SCAN+U+rVV10 (U = 2.3 eV on Co)", "starting_structure": "a measured one from the Crystallography Open Database"}, "values": {"electron_mass_mₑ": 4.9, "electron_masses_by_direction_mₑ": {"at 9° from [101]": 3.3, "at 3° from [10−1]": 5.6, "along b": 8.0}, "electron_density_of_states_mass_mₑ": 4.1, "effective_density_of_conduction_states_at_300_K_per_cm3": 2.1e+20, "distance_to_the_next_conduction_band_of_its_spin_eV": 0.06, "hole_mass_mₑ": 13, "hole_masses_by_direction_mₑ": {"at 17° from the normal to the ab plane": 7.8, "along b": 11, "at 17° from a": "over 50"}, "hole_density_of_states_mass_mₑ": 12, "effective_density_of_valence_states_at_300_K_per_cm3": 1.1e+21, "distance_to_the_next_valence_band_of_its_spin_eV": 0.0}, "ground_state": {"method": "r²SCAN+U+rVV10", "program": "dft", "energy_above_hull_meV_per_atom": 41, "magnetic_order": "antiferromagnetic"}, "notes_on_the_results": {"notes": ["Holes: 7.80 mₑ at 17° from the normal to the ab plane, 11.3 along b and 72 at 17° from a, with a harmonic mean of 13.0. Their density-of-states mass, with all bands and valleys, is 12.1 mₑ. At the edge's own wavevector, the next band of its spin lies 0.05 eV lower. Among the states within 0.1 eV of the edge, that vertical distance falls to zero.", "The magnetic cell is twice as large as the crystal's primitive cell. That folds the bands, so the next band can be the same one, brought from another wavevector.", "The remaining notes are on the crystal's structure and ground state.", "Its volume ends 6% smaller than in the measured structure from which it began. The calculation leaves out thermal and zero-point expansion."], "on_the_method": {"known_error": "We have no test on magnets or on bands as narrow as its electrons' and holes', whose masses depend strongly on the functional and the U, and whose real carriers often hop as small polarons."}}, "run_times": {"this_property": ["r²SCAN+U+rVV10 single point with band energies, 5 runs (52 atoms, 96 k-points, spin-polarised): from 2.5 min (bands at 71 k-points) to 10 min (bands at 320 k-points) on 16 vCPUs (AMD EPYC), summing to 27 min.", "BoltzTraP2, band interpolation and Boltzmann transport (52 atoms, 24 bands, 334 irreducible k-points): 10 s on 4 vCPUs (AMD EPYC).", "Together these used 7.2 vCPU-hours."]}}